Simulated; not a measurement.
{"property": "formation energy and charge levels of a defect in a 2D semiconductor or insulator", "host": "monolayer GaTe (GaSe type)", "formula": "GaTe", "defect": "an adatom of K", "symbol": "K_ad", "series": ["Adatoms on monolayer GaTe, with what is put in changing", "Monolayers with K as an adatom, with the host changing"], "method": "Plane-wave PAW DFT in our DFT code, on a free-standing monolayer that repeats only in its plane, with no symmetry and no vibrations. r²SCAN+rVV10 made 74 rough relaxations in a cell of 36 sites at one k-point, from different sites, remade bonds, random moves and net spins, and from the lowest neutral shapes among 120 relaxations in a learned potential. The search had no starts from the learned potential PET-MAD. In 3,051 other cases its starts gave a neutral form over 0.1 eV (4% of a typical gap) below the other first starts' in 1.0%, and such a form of another defect in 2.4%. That test covered only neutral states. r²SCAN+rVV10 relaxed the lowest few at each charge in the main cell of 144 sites at Γ, and HSE06, which has no dispersion here, relaxed the lowest few of those, and each charge's shape at the next. r²SCAN+rVV10 also tried HSE06's lowest. rev-vdW-DF2 relaxed only r²SCAN+rVV10's lowest, or failing that HSE06's. Each of these three functionals has its own lattice, which is held. Forces were brought under 0.025 eV/Å. The charges from −2 to +2 were tried. The screened hybrid is a single point on HSE06's structure. It is r²SCAN with a share of exact exchange that follows the sheet's calculated screening, from 11% at short range to 100% at long range. Spin–orbit coupling is only in the values that name it, which are single points with any moment along the normal. Each listed charge's lowest state in the main cell was tested by our DFT code's search for lower electronic states. A charged cell is corrected to a lone defect by our own form of the dielectric-slab correction (after Komsa and others, Phys. Rev. X 4, 031044), with r²SCAN+rVV10's static polarisabilities and the far atoms' potentials.", "lab_check_and_known_error": "This kind missed its lab check for levels, sites and ionisation energies, and passed it for the type of doping. The levels were measured by tunnelling in Mo and W dichalcogenides on substrates, while these sheets are free, and are themselves uncertain by 0.1 to 0.35 eV. With spin–orbit shifts added, HSE06's one-electron levels missed 21 measured depths by 0.30 eV on average (14% of the gap, against a mark of 10%), mostly by being shallower, and ordered 87% of clearly different pairs rightly. Its charge transition levels missed 12 by 0.29 eV (15%), the screened hybrid's by 0.27 (14%), and both ordered only 55% rightly. HSE06 had the measured type of doping in 24 of 26 cases, and the site, shape or spin in 10 of 14, some of them measured on thicker crystals, and two hosts' ionisation energies missed by 3% on average. Before doubtful measurements were set aside those were 25 of 29, 10 of 15 and, for three hosts, 6%. No formation energy was checked against a measurement. In r²SCAN+rVV10, and mostly in Mo and W dichalcogenides, a cell about twice as large moved formation energies and levels by 0.02 eV on average (under 1% of the mean energy or gap), though a shallow carrier's can move by 0.2. In that functional VASP repeated 49 formation energies to 0.02 eV on average (0.7% of their mean size), and 99 levels to under 0.01 eV (0.3% of the gap). In 59 cases from across this kind, a search with three times the starts found an HSE06 state that was over 0.1 eV lower (4% of a typical gap) at 10 of 195 charges, by up to 0.85 eV, though at none in a Mo or W dichalcogenide.", "definitions": "A defect counts as named while its guests stay near their sites and no other atom leaves its own by most of a bond. Other defects of the same atoms, such as swaps, weren't searched in full. Charge transition levels are thermodynamic, between the lowest shapes and spins found at each charge, and include the weakly screened energy of charging a sheet in vacuum. Of the band gaps, only the screened hybrid's and G₀W₀'s have that energy too, so a level just beyond another method's edge (a negative depth) can be inside a free sheet's gap. The screened hybrid's depths can be a few tenths of an eV too large, as its gap is mostly wider than G₀W₀'s and lacks spin–orbit coupling. A substrate or a dielectric would narrow the gap, and make donors and acceptors shallower. A carrier spreads over the cell if its mean weight on the outer half of the atoms is over 60% of that on all. A charge that is only such a carrier isn't counted, and a method that doesn't hold a charge has no value for its levels. A defect that is positive at mid-gap acts as a donor, and one that is negative as an acceptor, while a neutral one may still be a deep trap. There two charges are given where a level lies within 0.1 eV, and a neutral defect's spread carrier counts as given up. The screening length is 2π times the in-plane polarisability. One-electron levels are Kohn–Sham eigenvalues above that method's valence band, aligned by the far atoms with no charge correction. They're among the ten bands on either side of the last filled one, less those that spread over the cell. Without spin or spin–orbit coupling each holds two electrons. HSE06's solid reservoirs have r²SCAN+rVV10's cells, which are scaled to its own minimum unless they hold layers, chains or molecules. In a limit that is rich in one of the host's elements, the monolayer sets the other's, and no further compound is considered. A method in which the monolayer is unstable against its elements has no such limits. Heights count from the bent sheet, and nearest atoms are in Å from the defect's middle, with z along the normal. Moments are Hirshfeld's. A small v is a vacancy.", "notes": ["At the charge +2, r²SCAN+rVV10 didn't hold a further hole at the defect.", "At the charge -1, r²SCAN+rVV10 didn't hold a further electron at the defect.", "At the charge -2, r²SCAN+rVV10 didn't hold a further electron at the defect."], "host_values": {"lattice_constants_Å": {"HSE06": [4.091], "r²SCAN+rVV10": [4.064], "rev-vdW-DF2": [4.107]}, "bonds_in_HSE06_Å": {"Ga–Ga": [2.45], "Ga–Te": [2.67]}, "band_gap_eV": {"HSE06": 2.17, "screened hybrid": 2.83, "r²SCAN+rVV10": 1.85, "rev-vdW-DF2": 1.45, "r²SCAN+rVV10 with spin–orbit coupling": 1.71, "G₀W₀ from r²SCAN, on HSE06's structure": 2.87}, "valence_band_from_the_vacuum_eV": {"HSE06": -5.73, "screened hybrid": -6.09, "r²SCAN+rVV10": -5.54, "rev-vdW-DF2": -5.5, "r²SCAN+rVV10 with spin–orbit coupling": -5.41}, "static_screening_length_in_r²SCAN+rVV10_Å": 44.5, "carriers_trapped_by_the_perfect_sheet": {"about": "In the same cells and methods, the sheet with no defect was searched for a pair of holes or of electrons that traps itself, from joined atoms and broken bonds, and in HSE06 for a single carrier, from a few distortions. A positive depth means that they are lower trapped than in the band, and a negative one that the state is metastable. No barrier to trapping was calculated, and none of this was checked against a measurement.", "states": [{"carriers": "a hole", "structure_in_HSE06": "No bond is made or broken. The largest moment is 0.07 μB, on Te.", "transition": "(+1/0)", "above_the_valence_band_eV": {"HSE06": -0.29, "screened hybrid": 0.07}}]}, "formation_energy_eV_per_formula_unit": {"HSE06": -0.93, "r²SCAN+rVV10": -0.72, "rev-vdW-DF2": -0.58}}, "formation_energy_when_neutral_eV": {"caution": "Some of these results are doubtful; see the notes after them.", "from bcc K": {"HSE06": -0.26, "r²SCAN+rVV10": -0.52, "rev-vdW-DF2": -0.63}, "notes_on_the_results": {"caution": ["A carrier spreads over the cell, so this value depends on the cell's size. In r²SCAN+rVV10 it moves by +0.16 eV from Γ to the zone's boundary."]}}, "energy_released_as_the_free_neutral_atom_joins_the_sheet_eV": {"HSE06": 1.1, "r²SCAN+rVV10": 1.43, "rev-vdW-DF2": 1.46}, "charge_with_the_Fermi_level_at_mid_gap": {"HSE06": "+1", "screened hybrid": "+1", "r²SCAN+rVV10": "+1", "rev-vdW-DF2": "+1"}, "charges_stable_within_the_gap": {"HSE06": [1, 0], "screened hybrid": [1, 0]}, "charge_transition_levels": [{"transition": "(+1/0)", "caution": "Some of these results are doubtful; see the notes after them.", "from_the_vacuum_eV": {"HSE06": -3.92, "screened hybrid": -3.92, "r²SCAN+rVV10": -4.03, "rev-vdW-DF2": -4.38, "r²SCAN+rVV10 with spin–orbit coupling": -4.03}, "above_the_valence_band_eV": {"HSE06": 1.81, "screened hybrid": 2.17, "r²SCAN+rVV10": 1.51, "rev-vdW-DF2": 1.12, "r²SCAN+rVV10 with spin–orbit coupling": 1.38}, "below_the_conduction_band_eV": {"HSE06": 0.37, "screened hybrid": 0.66, "r²SCAN+rVV10": 0.34, "rev-vdW-DF2": 0.34, "r²SCAN+rVV10 with spin–orbit coupling": 0.33}, "notes_on_the_results": {"caution": ["A carrier spreads over the cell, so this is a shallow, band-like level whose depth is mostly set by the cell's size, above all in the screened hybrid. In r²SCAN+rVV10 it moves by +0.16 eV from Γ to the zone's boundary."]}}], "agreement_of_the_methods": "HSE06, r²SCAN+rVV10 and rev-vdW-DF2 agree on the sign of the formation energy from the elements, and span 0.37 eV, or 59% of the largest. HSE06, screened hybrid, r²SCAN+rVV10 and rev-vdW-DF2 agree on its charge at mid-gap. From the vacuum, the 4 functionals' (+1/0) levels span 0.46 eV, or 21% of HSE06's gap.", "states": [{"charge": 1, "method": "HSE06", "net_spin_μB": 0, "structure": "One K lies 2.65 Å beyond the sheet's outer plane of atoms, in line with a site of Ga along the normal, with 3 Te at 3.59 Å.", "Bader_charges_e": ["K +0.89"], "one_electron_levels_in_the_gap_eV": {"HSE06": [], "r²SCAN+rVV10 with spin–orbit coupling": []}, "charge_correction_eV": 0.85, "nearest_atoms": ["K 0.00 0.00 5.09", "Te -2.04 -1.17 2.38", "Te 2.05 -1.17 2.39", "Te 0.01 2.37 2.39", "Ga 0.01 0.01 1.11"], "next_states_found": [{"higher_by_eV": {"HSE06": 0.01}, "net_spin_μB": 0, "structure": "One K lies 2.64 Å beyond the sheet's outer plane of atoms, in a hollow, with 3 Te at 3.58 (×2) and 3.59 Å."}]}, {"charge": 0, "method": "HSE06", "net_spin_μB": 1, "structure": "One K lies 2.55 Å beyond the sheet's outer plane of atoms, in line with a site of Ga along the normal, with 3 Te at 3.51 Å and 1 Ga at 3.87 Å.", "Bader_charges_e": ["K +0.88"], "electrons_spread_over_the_cell": 1, "one_electron_levels_in_the_gap_eV": {"HSE06": [], "r²SCAN+rVV10 with spin–orbit coupling": []}, "nearest_atoms": ["K 0.00 0.00 4.97", "Te -0.03 2.36 2.39", "Te -2.07 -1.16 2.39", "Te 2.03 -1.18 2.36", "Ga -0.03 0.01 1.10"], "next_states_found": [{"higher_by_eV": {"HSE06": 0.01}, "net_spin_μB": 1, "structure": "One K lies 2.52 Å beyond the sheet's outer plane of atoms, in a hollow, with 3 Te at 3.50 Å."}]}], "lowest_neutral_shapes_of_the_search": [{"method": "r²SCAN+rVV10, roughly, in the small cell", "above_the_lowest_eV": 0.0, "net_spin_μB": 1, "structure": "One K lies 2.48 Å beyond the sheet's outer plane of atoms, in line with a site of Ga along the normal, with 3 Te at 3.43 (×2) and 3.46 Å and 1 Ga at 3.79 Å."}, {"method": "r²SCAN+rVV10, roughly, in the small cell", "above_the_lowest_eV": 0.02, "net_spin_μB": 1, "structure": "One K lies 2.47 Å beyond the sheet's outer plane of atoms, in a hollow, with 3 Te at 3.42 (×2) and 3.45 Å."}], "run_times": ["r²SCAN+rVV10 single point in our DFT code (36 atoms): 15 s on 4 vCPUs (AMD EPYC).", "r²SCAN+rVV10 rough relaxations of the search, up to eight in turn, in our DFT code, 16 runs (37 atoms): 33 to 10,972 s each on 4 vCPUs (AMD EPYC 9755).", "relaxations with a learned potential, and not DFT (37 atoms): 2 s on one shared H100.", "r²SCAN+rVV10 single point in our DFT code, 4 runs (144 to 145 atoms): 76 to 403 s each on 16 vCPUs (AMD EPYC, AMD EPYC 9755).", "r²SCAN+rVV10 relaxation in our DFT code, 8 runs (145 atoms): 263 to 4,306 s each on 16 vCPUs (AMD EPYC 9755, Intel Xeon 6975P-C).", "HSE06 single point in our DFT code (144 atoms): 19 s on one H200.", "HSE06 relaxation in our DFT code, 5 runs (145 atoms): 18 to 25 s each on one H100.", "HSE06 search for a lower electronic state in our DFT code, 4 runs (145 atoms): 49 to 67 s each on one H100.", "r²SCAN+rVV10 search for a lower electronic state in our DFT code, in which at least one calculation stopped for want of memory, 2 runs (145 atoms): 270 to 498 s each on 16 vCPUs (AMD EPYC 9755, Intel Xeon 6975P-C).", "r²SCAN+rVV10 search for a lower electronic state in our DFT code, 2 runs (145 atoms): 20 to 22 s each on one H100.", "screened hybrid single point in our DFT code (144 atoms): 62 s on one H200.", "screened hybrid single point with a search for a lower electronic state in our DFT code, 2 runs (145 atoms): 89 to 232 s each on one H100.", "rev-vdW-DF2 single point in our DFT code (144 atoms): 58 s on 16 vCPUs (AMD EPYC).", "rev-vdW-DF2 relaxation with a search for a lower electronic state in our DFT code, 2 runs (145 atoms): 182 to 621 s each on 16 vCPUs (AMD EPYC 9755).", "r²SCAN+rVV10 spin–orbit single point in our DFT code (144 atoms): 23 s on one H200.", "r²SCAN+rVV10 spin–orbit single point with a search for a lower electronic state in our DFT code, 2 runs (145 atoms): 20 to 53 s each on one H100.", "r²SCAN+rVV10 search for a lower electronic state in our DFT code, 2 runs (145 atoms): 853 to 880 s each on 16 vCPUs (AMD EPYC 9755)."]}